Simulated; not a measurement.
{"formula": "ZrIrZnAl", "space_group": "F-43m", "property": "Mössbauer parameters", "of": {"nucleus": "193Ir"}, "method": {"name": "r²SCAN", "program": "dft", "known_error": "In our tests its isomer shifts missed 7 measured ones by 0.12 mm/s on average, of a range of 2.5, but none was in an alloy."}, "notes": ["The parameters are for atoms at rest. They are calculated with harder PAW data than usual. Velocities are for the γ ray of 73 keV.", "The isomer shift is against Ir metal, from the density at the nucleus by a straight line that is fitted to the measured shifts of 7 sites. So few sites make the known error itself unsure, and five of them are complex ions, which we calculated in salts of our own choice.", "The values leave out spin–orbit coupling.", "The remaining notes are on the crystal's structure and ground state.", "In an intermetallic compound, boride, carbide or silicide of a transition metal, the gap in r²SCAN can be too wide as well as too narrow."], "values": {"sites": {"Ir": {"isomer_shift_mm_per_s": 1.03, "quadrupole_splitting_mm_per_s": 0}}}, "structure": {"cell": {"a": 6.339}, "sites": [["Zr", "4a", 0, 0, 0], ["Ir", "4c", 0.25, 0.25, 0.25], ["Zn", "4d", 0.75, 0.75, 0.75], ["Al", "4b", 0.5, 0.5, 0.5]], "relaxed_in": "r²SCAN", "starting_structure": "a calculated one from the Alexandria database"}, "ground_state": {"method": "r²SCAN", "program": "dft", "energy_above_hull_meV_per_atom": 75, "magnetic_order": "none"}, "notes_on_the_results": {"notes": ["By Löwdin's projections, Ir's d orbitals hold 8.10 electrons. These counts move charge from anions to cations, so they compare only between sites with like neighbours, and to about 0.03 electron."]}, "run_times": {"this_property": ["r²SCAN single point with electric field gradients (4 atoms, 9×9×9 k-mesh, 800 eV cutoff): 13 s on 4 vCPUs (Intel Xeon).", "r²SCAN single point (4 atoms, 9×9×9 k-mesh): 9 s on 4 vCPUs (Intel Xeon).", "Together these used 88 vCPU-seconds."]}}